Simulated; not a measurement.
{"formula": "La6Ag5Al", "space_group": "Cmmm", "property": "plasma frequency and Fermi velocity", "method": {"name": "r²SCAN", "program": "The DFT code and BoltzTraP2 26.3.1", "known_error": "In our tests on 28 metals, its plasma frequencies missed the measured ones by 13% in the median and were mostly too high, most of all in the magnets Fe and FeSn, at 1.7 and 2.6 times the measured."}, "notes": ["BoltzTraP2 interpolated the bands from 1881 irreducible k-points. The sums over the Fermi surface are at 300 K, without spin–orbit coupling. The plasma frequency is Drude's, unscreened. All electrons are taken to have one mean free path λ, which isn't calculated. Correlations that make electrons heavier are left out."], "structure": {"cell": {"a": 5.348, "b": 16.142, "c": 7.733}, "sites": [["La", "4k", 0, 0, 0.2447], ["La", "8n", 0, 0.3322, 0.2537], ["Ag", "2b", 0.5, 0, 0], ["Ag", "4i", 0, 0.1682, 0], ["Ag", "4j", 0, 0.1557, 0.5], ["Al", "2c", 0.5, 0, 0.5]], "relaxed_in": "r²SCAN", "starting_structure": "a calculated one from the Alexandria database"}, "values": {"plasma_frequency_eV": 3.03, "rms_fermi_velocity_1e5_m_per_s": 3.51, "resistivity_times_mean_free_path_1e-16_ohm_m2": 20.7, "lowest_plasma_frequency_eV": 3.0, "highest_plasma_frequency_eV": 3.08, "resistivity_times_mean_free_path_along_best_axis_1e-16_ohm_m2": 19.5, "resistivity_times_mean_free_path_along_worst_axis_1e-16_ohm_m2": 21.4}, "ground_state": {"method": "r²SCAN", "program": "dft", "energy_above_hull_meV_per_atom": 20, "magnetic_order": "none"}, "notes_on_the_results": {"notes": ["The plasma frequency is 3.08 eV along c, 3.01 along a and 3.00 along b, with a root mean square of 3.03. On their own k-mesh, these sums have 0.79 states per eV and atom at the Fermi level.", "The resistivity times λ is 19.5 × 10⁻¹⁶ Ω m² along c, 21.1 along b and 21.4 along a, with a harmonic mean of 20.7."]}, "run_times": {"this_property": ["r²SCAN single point with band energies, 10 runs (12 atoms, 144 k-points): from 15 s (bands at 50 k-points) to 72 s (bands at 940 k-points) on 16 vCPUs, summing to 7.4 min.", "BoltzTraP2, band interpolation and Boltzmann transport, 5 runs (12 atoms, 9 bands): from 3 s (50 irreducible k-points) to 22 s (1,881 irreducible k-points) on 4 vCPUs (AMD EPYC), summing to 36 s.", "Together these used 2.0 vCPU-hours."]}}